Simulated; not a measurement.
{"formula": "Cs2NaCo(CN)6", "space_group": "P2_1/c", "property": "surface energy and band edges", "of": {"face": "(0 1 0)", "termination": "N, with N at 0.70 Å, C at 0.95 Å and C at 1.38 Å beneath it as cut"}, "method": {"name": "r²SCAN on a slab, with HSE06 for the band edges that are marked so", "program": "dft", "known_error": "In our tests on ten faces, ionisation energies were on average 0.4 eV off in HSE06 and 0.8 in r²SCAN, and up to 1.1 and 1.7 too low (MgO), and seven faces' affinities 0.3 and 0.4 eV off on average, and up to 0.9 and 1.2; the surface energy is untested."}, "notes": ["The band edges are the crystal's own, and leave out the face's states in the gap.", "The cut isn't flat, but goes round some atoms.", "The slab is bare and stoichiometric. A learned potential (PET-OMat) chose its cut and starting positions, from which r²SCAN relaxed it, with its middle held. A reconstruction may have been missed.", "The remaining notes are on the crystal's structure and ground state.", "The gap in r²SCAN is typically 20 to 30% too narrow, by our tests.", "r²SCAN puts the magnetic metals Cr, Fe and Co too low in energy beside many of their compounds, so this crystal's energy above the hull may be too high."], "caution": "Some of these results are doubtful; see the notes after them.", "values": {"surface_energy_J_per_m2": 0.26, "ionisation_energy_eV": 7.87, "electron_affinity_eV": 3.02, "ionisation_energy_hse06_eV": 9.01, "electron_affinity_hse06_eV": 2.13, "gap_at_face_eV": 4.33, "filled_surface_states_above_valence_top_eV": 0.52, "tensile_surface_stress_averaged_over_directions_N_per_m": 0.0, "outer_atoms_move_out_from_slab_middle_A": {"N": -0.05}}, "structure": {"cell": {"a": 7.474, "b": 7.702, "c": 13.078, "beta": 124.71}, "sites": [["Cs", "4e", 0.2366, 0.0492, 0.75], ["Na", "2a", 0, 0, 0], ["Co", "2d", 0.5, 0, 0.5], ["C", "4e", 0.2778, 0.1418, 0.479], ["C", "4e", 0.3338, 0.6976, 0.9757], ["C", "4e", 0.3737, 0.0084, 0.3288], ["N", "4e", 0.1388, 0.2295, 0.465], ["N", "4e", 0.2299, 0.6796, 0.4593], ["N", "4e", 0.2956, 0.0158, 0.2225]], "relaxed_in": "r²SCAN", "starting_structure": "a calculated one from the Materials Project", "slab": {"atoms": 96, "thickness_A": 23.1, "surface_cell": {"a": 7.47, "b": 10.75, "gamma": 90.1}}}, "ground_state": {"method": "r²SCAN", "program": "dft", "energy_above_hull_meV_per_atom": 27, "magnetic_order": "none"}, "notes_on_the_results": {"notes": ["The band edges in HSE06 rest on its gap for the crystal, of 6.88 eV. If this gap lies between the filled and the empty d levels of Co, HSE06 may overstate it, since in pyrite it sets such levels over 1 eV farther apart than GW does (Zhang and Jiang, 2021, Front. Chem. 9, 747972).", "The cut breaks 10.0 Cs–N (3.28 to 3.76 Å), 5.0 Na–N (2.48 to 2.49 Å) and 2.5 Cs–C (3.54 Å) bonds per nm², besides 7.5 Cs–C (3.70 to 3.76 Å) contacts, for the two new faces together."]}, "run_times": {"this_property": ["The learned potential PET-OMat, first guess at the structure, which DFT may not use (32 atoms): 11 s on 4 vCPUs (AMD EPYC).", "The learned potential PET-OMat, screening and relaxations of candidate slabs, 3 runs (at most 128 atoms): from 4.1 min (1 face) to 15 min (12 faces) on 16 vCPUs (AMD EPYC), summing to 24 min.", "r²SCAN relaxation in a fixed cell, 6 runs (cell with vacuum): from 23 s (64 atoms, 6 k-points, 5 steps) to 2.9 min (96 atoms, 6 k-points, 7 steps) on 16 vCPUs, summing to 7.3 min.", "r²SCAN single point, 9 runs: from 7 s (32 atoms, 3×3×3 k-mesh) to 73 s (96 atoms, 6 k-points, cell with vacuum) on 16 vCPUs, summing to 4.9 min.", "r²SCAN single point, 3 runs (32 atoms): from 21 s to 36 s (both of those: 24 k-points) on 4 vCPUs (Intel Xeon), summing to 93 s.", "r²SCAN single point with band energies, 3 runs (cell with vacuum): from 73 s (64 atoms, 9 k-points, bands at 16 k-points) to 3.8 min (96 atoms, 6 k-points, bands at 17 k-points) on 16 vCPUs (Intel Xeon), summing to 7.5 min.", "r²SCAN single point with band energies, 2 runs (32 atoms, bands at 1 k-point): 14 s (8 k-points) and 17 s (12 k-points) on 4 vCPUs (Intel Xeon).", "HSE06 single point with band energies (32 atoms, 8 k-points, bands at 1 k-point): 43 s on 16 vCPUs (Intel Xeon).", "HSE06 single point, 3 runs (4 k-points, cell with vacuum): from 42 s (32 atoms) to 1.8 min (64 atoms) on 16 vCPUs (Intel Xeon), summing to 3.9 min.", "Together these used 13 vCPU-hours.", "These runs were for 3 cuts of its faces together."]}}